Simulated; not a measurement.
{"formula": "InAlSb2", "space_group": "I-42d", "property": "vacancy", "of": {"defect": "Al vacancy", "charge": 0}, "method": {"name": "r²SCAN+rVV10 supercell, relaxed in a fixed cell", "program": "dft", "known_error": "In 25 pure metals the vacancy's energy was 0.3 eV from the measured one on average and up to 1.1 eV off, and five vacancies other than O's in compounds with a gap were 0.2 to 1.1 eV too low; no alloy or metallic compound was checked, and of magnetic compounds only two oxides, whose O vacancies were 0.3 and 0.9 eV too high."}, "notes": ["It is in a supercell of 64 atoms that repeats every 12.7 Å.", "In the compound the chemical potential of Al is at most its element's, and wherever it is lower, the vacancy costs less by as much.", "The search can miss a lower form, in which a neighbouring anion moves into the empty site. Our studies of charges, which also began from that form, put 8 of 47 such vacancies 0.3 to 1.2 eV lower when neutral.", "Only the neutral defect was calculated, though in a crystal with a gap a charged one may cost less.", "The values leave out spin–orbit coupling.", "The remaining notes are on the crystal's structure and ground state.", "Without spin–orbit coupling, a narrow gap in r²SCAN+rVV10 of a compound of Sb, Te, Hg or Tl can be too wide as well as too narrow.", "With spin–orbit coupling a gap in r²SCAN+rVV10 is usually too narrow, so it needn't be nearer the real one than the gap without."], "caution": "Some of these results are doubtful; see the notes after them.", "structure": {"cell": {"a": 6.335, "c": 12.634}, "sites": [["In", "4a", 0, 0, 0], ["Al", "4b", 0, 0, 0.5], ["Sb", "8d", 0.271, 0.25, 0.125]], "relaxed_in": "r²SCAN+rVV10", "starting_structure": "a calculated one from the Alexandria database"}, "values": {"formation_energy_with_its_atom_put_in_its_element_eV": 2.79, "the_same_with_no_atom_moved_eV": 3.31, "element_as": "fcc Al (space group Fm-3m)", "change_of_net_moment_muB": null}, "ground_state": {"method": "r²SCAN+rVV10", "program": "dft", "energy_above_hull_meV_per_atom": 0, "magnetic_order": "none"}, "notes_on_the_results": {"notes": ["The energy with no atom moved is rough, since it adds the gain by relaxing as found on the relaxation's coarser k-points.", "Relaxing moves the nearest atoms: 4 Sb by 0.34 Å inwards.", "It has no moment in this cell, where both spins share an odd number of electrons equally, though a lone vacancy would have at least one unpaired. The crystal's gap in r²SCAN+rVV10 is 1.09 eV, and the vacancy leaves 3.0 empty states about 0.1 eV above the valence band.", "The final run's finer k-points raised the vacancy's energy by 0.09 eV, which is included. A learned potential (PET-OMat) gave DFT its first guess, and found no other low minimum by pushing the atoms around this vacancy. From the undistorted crystal, DFT reached the same energy. Two further starting structures for DFT had a new bond between two of the vacancy's anions. Those gave no clearly lower form."]}, "run_times": {"this_property": ["The learned potential PET-OMat, relaxations of a supercell with a vacancy (63 atoms, 1 defect position): 31 s on 16 vCPUs (AMD EPYC).", "r²SCAN+rVV10 relaxation in a fixed cell, 5 runs (9 k-points): from 40 s (64 atoms, 4 steps) to 2.0 min (63 atoms, 8 steps) on 16 vCPUs (AMD EPYC), summing to 6.2 min.", "r²SCAN+rVV10 single point, 10 runs (63 atoms): from 29 s (16 k-points) to 1.9 min (9 k-points, spin-polarised) on 16 vCPUs (AMD EPYC), summing to 13 min.", "r²SCAN+rVV10 single point, 2 runs (8 atoms): 10 s (72 k-points) and 12 s (128 k-points) on 4 vCPUs (AMD EPYC).", "Together these used 5.2 vCPU-hours.", "Its runs, timed or not, include those on the perfect crystal, but not any shared ones behind its element's energy."]}}